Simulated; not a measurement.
{"material": "amorphous Y₁O₁.₀₉N₀.₂₇ on Si", "family": "amorphous insulators on silicon, germanium and other cubic channels", "design": {"channel": "Si", "host": "Y", "guest": null, "share": 0.2, "nitrogen": 0.2}, "what": "one periodic stack of amorphous Y₁O₁.₀₉N₀.₂₇ and Si(001), with two interfaces", "formula": "Y48N16O64Si88", "method": "A stack is periodic, with two abrupt interfaces on Si(001), and has no native oxide, interlayer or hydrogen. No fixed charge is added. The insulator has just enough extra anions to take the electrons of the faces' cut bonds. The insulator was melted and quenched between the faces by the learned potential PET-MAD, with every mass set to 25 u, under restraints that keep the channel whole, its back bonds free of anions, the anions apart and the film unpolarised. Then r²SCAN relaxed it for up to about eight steps at one k-point, with the channel's inner planes held, and lined up the two sides by the potentials at their atoms. The insulator's edges are medians over 5 cells of the glass alone, which PET-MAD quenched and r²SCAN relaxed. They are from PBE0 with 1/ε∞ of exact exchange, in one snapshot of PET-MAD's zero-point and 300 K vibrations. The channel's edges are HSE06's at r²SCAN's lattice, with the valence edge raised as spin–orbit coupling raises r²SCAN's. The code is our DFT code, but for the channel's lattice and spin–orbit shift and the glass's ε∞, which are VASP's. VASP is version 6.6.1, in our patched build r9 for the channel, and its unpatched build for the permittivity. Stacks and cells of the glass are tested by their structures, with limits of our own, and those that fail are left out of the means. A stack fails if no chain of bonds leads through its insulator, if it holds a molecule of N₂, or if it partly crystallised. A cell of the glass fails for either of the last two reasons, and also counts as partly crystallised if neighbouring cations' bond-order vectors q₆ overlap by over 0.5 on average. One with a bond between two anions is also run in r²SCAN on 2×2×2 k-points, and fails unless it has a gap of at least 0.5 eV there. Any that fail several tests are counted under only one. The method's own check against measurements was made without these tests. In 1 of the 8 stacks that count, the potential bends inside the channel as if that had lost electrons to the film.", "check_against_measurements": {"summary": "This method failed its check, against internal photoemission from one group on 12 channels and photoemission from seven groups on silicon. Between channels, a change in the insulator's conduction edge over the channel's valence edge was 0.68 eV off (root mean square), where 0.5 was allowed and predicting no change gives 0.70. A change of insulator was 0.69 eV off for electrons, against 0.64, and 0.87 for holes, against 0.92. Without silica, both were about twice as far off as predicting no change. Against internal photoemission, the conduction edges of insulators other than silica lay 0.5 eV too low on silicon, on average, and 0.5 eV too high on germanium. Barriers for holes were 0.7 eV too high on average, and Al₂O₃'s and HfO₂'s on silicon 0.9 to 2.3 eV too high. Nine of the alloy channels weren't compared, SiGe among them. The channel's gap, which the barrier for electrons subtracts, is unchecked, as are the density, the permittivity and the bonds.", "properties": {}}, "caveats": ["The potential feels no long-range field, and it sets where the ions near the interface end up, and so the interface's dipole. Melting eight pairs again in r²SCAN moved their mean barriers by up to 0.7 eV, and the standard errors leave that out.", "A stack has a gap if r²SCAN gives it over 0.3 eV at its one k-point. The others are averaged in, and the mean is unsound if they are the majority.", "By our own rule, a cell is partly crystallised if its cations' strongest Bragg peak is over half a perfect crystal's. Glassy ones have 0.15 to 0.4 of it, and some lie between.", "The hybrid's gaps of these glasses can miss those of real films by about 2 eV either way. Silica's is 9.9 eV against a measured 8.9 (Afanas'ev and Stesmans, 2000)."], "against_photoemission": "This very pair wasn't compared. In the check's Y₂O₃ on Si, the insulator's conduction edge over the channel's valence edge is 0.13 eV below the median of 2 series of measurements (whose values span 0.4 eV), and the barrier for holes is 0.14 eV below the median of 2 series of measurements (whose values span 0.8 eV). Nitrogen moves the valence edge, and this design may miss by another amount.", "this_stack": {"electron_barrier_ev": 1.238, "hole_barrier_ev": 1.492, "r2scan_gap_at_one_k_point_ev": 1.172}, "mean_of_all_stacks": {"electron_barrier_ev": 1.19, "hole_barrier_ev": 1.541, "percent_with_a_gap": 87.5}, "stacks_in_the_mean": "8 of 10", "partly_crystallised": false, "strongest_bragg_peak_of_the_cations": 0.462, "mean_atom_of_the_channel_faces": {"bonds_to_insulator_anions": 2.0, "bonds_to_insulator_cations": 0.0, "bonds_along_the_face": 0.0, "share_with_under_four_bonds": 0.0}, "largest_force_left_ev_angstrom": 0.093, "quench_ps": 13.8, "structure_from_learned_potential": {"lattice_angstrom": [[10.88, 0.0, 0.0], [0.0, 10.88, 0.0], [0.0, 0.0, 33.057]], "sites_fractional": [["Si", 0.034, 0.0377, 0.4127], ["Si", 0.2442, 0.2378, 0.412], ["Si", 0.0241, 0.5179, 0.4095], ["Si", 0.2358, 0.7371, 0.4088], ["Si", 0.5172, 0.0259, 0.4176], ["Si", 0.7284, 0.2295, 0.4096], ["Si", 0.5311, 0.5424, 0.4201], ["Si", 0.7517, 0.7383, 0.4094], ["Si", 0.1307, 0.3726, 0.3703], ["Si", 0.3823, 0.1274, 0.3715], ["Si", 0.1289, 0.8856, 0.3704], ["Si", 0.3879, 0.6312, 0.3725], ["Si", 0.6181, 0.3817, 0.3746], ["Si", 0.8773, 0.1258, 0.3711], ["Si", 0.6251, 0.88, 0.3747], ["Si", 0.8822, 0.6252, 0.3679], ["Si", 0.0004, 0.2519, 0.3294], ["Si", 0.2568, 0.0039, 0.3292], ["Si", 0.0047, 0.7562, 0.3288], ["Si", 0.2572, 0.5028, 0.3306], ["Si", 0.5015, 0.2559, 0.3301], ["Si", 0.7519, 0.9984, 0.3306], ["Si", 0.5045, 0.7567, 0.3301], ["Si", 0.7491, 0.4976, 0.3303], ["Si", 0.125, 0.125, 0.288], ["Si", 0.375, 0.375, 0.288], ["Si", 0.125, 0.625, 0.288], ["Si", 0.375, 0.875, 0.288], ["Si", 0.625, 0.125, 0.288], ["Si", 0.875, 0.375, 0.288], ["Si", 0.625, 0.625, 0.288], ["Si", 0.875, 0.875, 0.288], ["Si", 0.0, 0.0, 0.2468], ["Si", 0.25, 0.25, 0.2468], ["Si", 0.0, 0.5, 0.2468], ["Si", 0.25, 0.75, 0.2468], ["Si", 0.5, 0.0, 0.2468], ["Si", 0.75, 0.25, 0.2468], ["Si", 0.5, 0.5, 0.2468], ["Si", 0.75, 0.75, 0.2468], ["Si", 0.125, 0.375, 0.2057], ["Si", 0.375, 0.125, 0.2057], ["Si", 0.125, 0.875, 0.2057], ["Si", 0.375, 0.625, 0.2057], ["Si", 0.625, 0.375, 0.2057], ["Si", 0.875, 0.125, 0.2057], ["Si", 0.625, 0.875, 0.2057], ["Si", 0.875, 0.625, 0.2057], ["Si", 0.0, 0.25, 0.1646], ["Si", 0.25, 0.0, 0.1646], ["Si", 0.0, 0.75, 0.1646], ["Si", 0.25, 0.5, 0.1646], ["Si", 0.5, 0.25, 0.1646], ["Si", 0.75, 0.0, 0.1646], ["Si", 0.5, 0.75, 0.1646], ["Si", 0.75, 0.5, 0.1646], ["Si", 0.125, 0.125, 0.1234], ["Si", 0.375, 0.375, 0.1234], ["Si", 0.125, 0.625, 0.1234], ["Si", 0.375, 0.875, 0.1234], ["Si", 0.625, 0.125, 0.1234], ["Si", 0.875, 0.375, 0.1234], ["Si", 0.625, 0.625, 0.1234], ["Si", 0.875, 0.875, 0.1234], ["Si", 0.0073, 0.9889, 0.0809], ["Si", 0.2443, 0.2571, 0.0827], ["Si", 0.9937, 0.5018, 0.0824], ["Si", 0.2502, 0.7521, 0.08], ["Si", 0.4949, 0.0001, 0.0821], ["Si", 0.7569, 0.2452, 0.082], ["Si", 0.4995, 0.4971, 0.0828], ["Si", 0.7424, 0.7573, 0.0818], ["Si", 0.1069, 0.3681, 0.0405], ["Si", 0.3707, 0.1334, 0.0429], ["Si", 0.1342, 0.8764, 0.0333], ["Si", 0.364, 0.6099, 0.0415], ["Si", 0.6361, 0.3812, 0.0431], ["Si", 0.8725, 0.1019, 0.0412], ["Si", 0.6005, 0.8633, 0.0388], ["Si", 0.8725, 0.6353, 0.0428], ["Si", 0.007, 0.2132, 0.0006], ["Si", 0.243, 0.0373, 0.995], ["Si", 0.0119, 0.7284, 0.9973], ["Si", 0.2129, 0.51, 0.0008], ["Si", 0.525, 0.2375, 0.0065], ["Si", 0.7137, 0.0044, 0.0009], ["Si", 0.4909, 0.7061, 0.9949], ["Si", 0.7377, 0.5291, 0.9999], ["N", 0.475, 0.9978, 0.8657], ["Y", 0.8207, 0.8498, 0.907], ["O", 0.2636, 0.6744, 0.5413], ["Y", 0.0944, 0.7504, 0.5735], ["Y", 0.6618, 0.0812, 0.8493], ["Y", 0.281, 0.9679, 0.6796], ["Y", 0.9781, 0.9254, 0.6491], ["O", 0.7139, 0.3033, 0.7203], ["O", 0.7932, 0.4313, 0.5267], ["O", 0.223, 0.4265, 0.5201], ["Y", 0.4147, 0.8213, 0.6155], ["O", 0.2525, 0.2266, 0.7983], ["N", 0.3822, 0.041, 0.6195], ["O", 0.7783, 0.1731, 0.8949], ["O", 0.473, 0.5133, 0.5555], ["Y", 0.1174, 0.1017, 0.7522], ["Y", 0.8133, 0.5864, 0.4886], ["Y", 0.9496, 0.9647, 0.8244], ["N", 0.0178, 0.2765, 0.7311], ["O", 0.9812, 0.7552, 0.7993], ["Y", 0.7201, 0.8621, 0.5823], ["N", 0.1001, 0.9349, 0.708], ["O", 0.2743, 0.178, 0.6999], ["Y", 0.4986, 0.6817, 0.519], ["O", 0.0907, 0.9219, 0.5339], ["O", 0.9719, 0.2533, 0.5362], ["O", 0.6043, 0.5954, 0.8441], ["O", 0.6597, 0.3937, 0.8888], ["O", 0.7988, 0.2889, 0.4477], ["O", 0.6641, 0.6223, 0.427], ["Y", 0.2105, 0.0422, 0.5832], ["O", 0.1361, 0.5938, 0.8784], ["N", 0.7982, 0.4829, 0.9559], ["Y", 0.6611, 0.5859, 0.9109], ["Y", 0.741, 0.3563, 0.6592], ["O", 0.2591, 0.7733, 0.4568], ["O", 0.1299, 0.1365, 0.9821], ["O", 0.3491, 0.7212, 0.8499], ["O", 0.9863, 0.6743, 0.5165], ["N", 0.4777, 0.5392, 0.468], ["Y", 0.0968, 0.2874, 0.6639], ["Y", 0.5715, 0.5475, 0.618], ["Y", 0.9048, 0.1426, 0.5896], ["O", 0.6165, 0.7833, 0.9016], ["Y", 0.1612, 0.6018, 0.4884], ["N", 0.9186, 0.3126, 0.6268], ["O", 0.9899, 0.3781, 0.8839], ["O", 0.6647, 0.2521, 0.8139], ["Y", 0.5201, 0.4101, 0.836], ["Y", 0.14, 0.2557, 0.4979], ["Y", 0.2873, 0.0733, 0.8421], ["O", 0.2622, 0.4552, 0.9578], ["O", 0.6339, 0.135, 0.9935], ["O", 0.2506, 0.3131, 0.6143], ["O", 0.1563, 0.9703, 0.8081], ["Y", 0.1908, 0.6365, 0.6663], ["N", 0.2789, 0.1132, 0.5215], ["N", 0.415, 0.7364, 0.9521], ["O", 0.7052, 0.7207, 0.5267], ["Y", 0.3192, 0.6061, 0.9049], ["Y", 0.0113, 0.482, 0.7476], ["O", 0.1356, 0.6232, 0.4181], ["O", 0.9072, 0.7794, 0.6038], ["Y", 0.431, 0.3731, 0.5012], ["O", 0.7755, 0.5194, 0.6097], ["O", 0.4252, 0.8289, 0.6855], ["O", 0.4705, 0.4298, 0.771], ["Y", 0.4934, 0.9208, 0.9306], ["O", 0.0048, 0.9633, 0.455], ["Y", 0.7698, 0.242, 0.5079], ["Y", 0.2914, 0.3706, 0.7501], ["Y", 0.3257, 0.2837, 0.9286], ["Y", 0.5408, 0.7944, 0.84], ["O", 0.0056, 0.644, 0.7007], ["O", 0.6558, 0.7021, 0.7651], ["O", 0.9457, 0.7512, 0.9542], ["O", 0.9302, 0.1798, 0.8281], ["O", 0.5044, 0.2901, 0.9604], ["O", 0.5578, 0.3482, 0.6336], ["Y", 0.8517, 0.6482, 0.6545], ["Y", 0.4771, 0.0551, 0.5245], ["O", 0.7154, 0.9538, 0.9546], ["Y", 0.9767, 0.5506, 0.9208], ["N", 0.1427, 0.1348, 0.4346], ["O", 0.9175, 0.0235, 0.7604], ["O", 0.1927, 0.1938, 0.8862], ["O", 0.6296, 0.1251, 0.4282], ["Y", 0.9886, 0.1644, 0.8997], ["O", 0.8064, 0.0051, 0.6213], ["N", 0.3571, 0.4119, 0.8783], ["O", 0.1951, 0.4561, 0.6958], ["O", 0.3009, 0.3101, 0.4513], ["O", 0.617, 0.6184, 0.9846], ["N", 0.6784, 0.5631, 0.6855], ["O", 0.9283, 0.2443, 0.9603], ["O", 0.0938, 0.5644, 0.6092], ["Y", 0.4011, 0.2288, 0.6444], ["O", 0.0651, 0.0966, 0.6256], ["O", 0.1062, 0.6099, 0.9834], ["O", 0.8229, 0.7767, 0.4505], ["N", 0.8356, 0.4727, 0.7887], ["O", 0.9743, 0.9701, 0.8901], ["O", 0.9929, 0.4899, 0.457], ["O", 0.3307, 0.0312, 0.9554], ["Y", 0.8206, 0.3509, 0.8455], ["O", 0.7956, 0.0256, 0.5338], ["Y", 0.1692, 0.378, 0.8456], ["Y", 0.8404, 0.2139, 0.7608], ["Y", 0.7218, 0.2896, 0.943], ["Y", 0.1698, 0.6868, 0.8203], ["O", 0.5044, 0.8696, 0.5541], ["Y", 0.9025, 0.8793, 0.502], ["Y", 0.6558, 0.4828, 0.7479], ["O", 0.8392, 0.6433, 0.8838], ["O", 0.4492, 0.9881, 0.4603], ["Y", 0.2793, 0.4946, 0.5822], ["O", 0.5683, 0.23, 0.5167], ["O", 0.8167, 0.822, 0.689], ["O", 0.3677, 0.6122, 0.6294], ["Y", 0.7958, 0.6693, 0.8151], ["Y", 0.9555, 0.8284, 0.7368], ["N", 0.1897, 0.8461, 0.6248], ["Y", 0.619, 0.7596, 0.701], ["Y", 0.2105, 0.9658, 0.4786], ["O", 0.6122, 0.7544, 0.6258], ["N", 0.1716, 0.5019, 0.79], ["Y", 0.9297, 0.4455, 0.5769], ["N", 0.7526, 0.8935, 0.8387]]}, "structure_after_r2scan": {"lattice_angstrom": [[10.88, 0.0, 0.0], [0.0, 10.88, 0.0], [0.0, 0.0, 33.057]], "sites_fractional": [["Si", 0.0303, 0.0372, 0.4129], ["Si", 0.2443, 0.2347, 0.4113], ["Si", 0.0268, 0.5143, 0.4085], ["Si", 0.2342, 0.7373, 0.4081], ["Si", 0.5201, 0.0238, 0.4159], ["Si", 0.7275, 0.2316, 0.4087], ["Si", 0.5287, 0.5422, 0.4189], ["Si", 0.752, 0.7334, 0.408], ["Si", 0.1326, 0.3703, 0.3694], ["Si", 0.3829, 0.1254, 0.3711], ["Si", 0.1256, 0.8859, 0.3705], ["Si", 0.3874, 0.6325, 0.372], ["Si", 0.6159, 0.3818, 0.3741], ["Si", 0.8767, 0.1271, 0.371], ["Si", 0.6271, 0.878, 0.3741], ["Si", 0.8823, 0.6209, 0.3673], ["Si", 0.0005, 0.2514, 0.3289], ["Si", 0.2555, 0.0028, 0.3291], ["Si", 0.004, 0.7544, 0.3287], ["Si", 0.2571, 0.5031, 0.3302], ["Si", 0.5011, 0.2546, 0.3296], ["Si", 0.7524, 0.9989, 0.3302], ["Si", 0.5048, 0.7566, 0.3295], ["Si", 0.7478, 0.4962, 0.3297], ["Si", 0.125, 0.125, 0.288], ["Si", 0.375, 0.375, 0.288], ["Si", 0.125, 0.625, 0.288], ["Si", 0.375, 0.875, 0.288], ["Si", 0.625, 0.125, 0.288], ["Si", 0.875, 0.375, 0.288], ["Si", 0.625, 0.625, 0.288], ["Si", 0.875, 0.875, 0.288], ["Si", 0.0, 0.0, 0.2468], ["Si", 0.25, 0.25, 0.2468], ["Si", 0.0, 0.5, 0.2468], ["Si", 0.25, 0.75, 0.2468], ["Si", 0.5, 0.0, 0.2468], ["Si", 0.75, 0.25, 0.2468], ["Si", 0.5, 0.5, 0.2468], ["Si", 0.75, 0.75, 0.2468], ["Si", 0.125, 0.375, 0.2057], ["Si", 0.375, 0.125, 0.2057], ["Si", 0.125, 0.875, 0.2057], ["Si", 0.375, 0.625, 0.2057], ["Si", 0.625, 0.375, 0.2057], ["Si", 0.875, 0.125, 0.2057], ["Si", 0.625, 0.875, 0.2057], ["Si", 0.875, 0.625, 0.2057], ["Si", 0.0, 0.25, 0.1646], ["Si", 0.25, 0.0, 0.1646], ["Si", 0.0, 0.75, 0.1646], ["Si", 0.25, 0.5, 0.1646], ["Si", 0.5, 0.25, 0.1646], ["Si", 0.75, 0.0, 0.1646], ["Si", 0.5, 0.75, 0.1646], ["Si", 0.75, 0.5, 0.1646], ["Si", 0.125, 0.125, 0.1234], ["Si", 0.375, 0.375, 0.1234], ["Si", 0.125, 0.625, 0.1234], ["Si", 0.375, 0.875, 0.1234], ["Si", 0.625, 0.125, 0.1234], ["Si", 0.875, 0.375, 0.1234], ["Si", 0.625, 0.625, 0.1234], ["Si", 0.875, 0.875, 0.1234], ["Si", 0.006, 0.9906, 0.081], ["Si", 0.2441, 0.2572, 0.0827], ["Si", 0.9935, 0.5024, 0.0825], ["Si", 0.2494, 0.7526, 0.0801], ["Si", 0.495, 0.0003, 0.082], ["Si", 0.7557, 0.2462, 0.082], ["Si", 0.4987, 0.4979, 0.0827], ["Si", 0.7421, 0.7576, 0.0818], ["Si", 0.107, 0.369, 0.0406], ["Si", 0.3702, 0.1337, 0.0429], ["Si", 0.1329, 0.8781, 0.0334], ["Si", 0.3642, 0.612, 0.0413], ["Si", 0.6355, 0.3818, 0.0427], ["Si", 0.8717, 0.1051, 0.0411], ["Si", 0.6007, 0.8644, 0.0384], ["Si", 0.8718, 0.6351, 0.0428], ["Si", 0.0068, 0.2156, 0.0005], ["Si", 0.2419, 0.039, 0.9953], ["Si", 0.0111, 0.7294, 0.9975], ["Si", 0.2122, 0.5113, 0.001], ["Si", 0.5233, 0.2381, 0.0061], ["Si", 0.7141, 0.0073, 0.001], ["Si", 0.491, 0.7073, 0.9947], ["Si", 0.7373, 0.5305, 0.9998], ["N", 0.476, 0.0023, 0.866], ["Y", 0.8215, 0.8515, 0.9071], ["O", 0.261, 0.6686, 0.5412], ["Y", 0.092, 0.7437, 0.5723], ["Y", 0.6627, 0.0855, 0.8494], ["Y", 0.2779, 0.9611, 0.6788], ["Y", 0.9791, 0.9196, 0.6479], ["O", 0.7134, 0.2999, 0.7202], ["O", 0.7937, 0.4283, 0.526], ["O", 0.227, 0.4206, 0.5196], ["Y", 0.415, 0.8162, 0.6146], ["O", 0.2513, 0.2285, 0.7976], ["N", 0.382, 0.0331, 0.6191], ["O", 0.7764, 0.1775, 0.895], ["O", 0.4757, 0.5114, 0.5547], ["Y", 0.1171, 0.1, 0.7512], ["Y", 0.8215, 0.5795, 0.4867], ["Y", 0.9479, 0.9656, 0.8239], ["N", 0.0173, 0.2755, 0.7303], ["O", 0.98, 0.7583, 0.799], ["Y", 0.7197, 0.8603, 0.582], ["N", 0.0963, 0.9307, 0.7071], ["O", 0.2711, 0.1704, 0.6979], ["Y", 0.5083, 0.678, 0.5182], ["O", 0.0847, 0.9165, 0.5341], ["O", 0.9723, 0.2504, 0.5352], ["O", 0.6039, 0.6014, 0.8438], ["O", 0.657, 0.3978, 0.8885], ["O", 0.7929, 0.2932, 0.4475], ["O", 0.6626, 0.6199, 0.426], ["Y", 0.2123, 0.0344, 0.5824], ["O", 0.1331, 0.5946, 0.8778], ["N", 0.7965, 0.486, 0.9552], ["Y", 0.6593, 0.5902, 0.9109], ["Y", 0.7423, 0.3506, 0.659], ["O", 0.2573, 0.7726, 0.4563], ["O", 0.1293, 0.1383, 0.982], ["O", 0.3463, 0.7252, 0.8504], ["O", 0.99, 0.666, 0.5151], ["N", 0.4754, 0.5391, 0.4668], ["Y", 0.0983, 0.2829, 0.6634], ["Y", 0.5707, 0.5403, 0.6184], ["Y", 0.9087, 0.1363, 0.5882], ["O", 0.6189, 0.7882, 0.902], ["Y", 0.167, 0.5963, 0.4875], ["N", 0.9192, 0.3049, 0.6258], ["O", 0.9873, 0.3797, 0.8834], ["O", 0.6623, 0.2566, 0.8138], ["Y", 0.5183, 0.4158, 0.8363], ["Y", 0.1406, 0.2526, 0.497], ["Y", 0.2853, 0.0769, 0.842], ["O", 0.259, 0.4568, 0.9575], ["O", 0.631, 0.1352, 0.9924], ["O", 0.2538, 0.3097, 0.6143], ["O", 0.1562, 0.974, 0.8074], ["Y", 0.1892, 0.6323, 0.6651], ["N", 0.2775, 0.1058, 0.5202], ["N", 0.4184, 0.736, 0.9511], ["O", 0.715, 0.7227, 0.5247], ["Y", 0.3157, 0.6094, 0.9051], ["Y", 0.0116, 0.4813, 0.7465], ["O", 0.1362, 0.6213, 0.417], ["O", 0.9053, 0.7749, 0.6025], ["Y", 0.4318, 0.3713, 0.4999], ["O", 0.7749, 0.512, 0.6095], ["O", 0.4242, 0.824, 0.6849], ["O", 0.4705, 0.4331, 0.7708], ["Y", 0.4942, 0.9229, 0.9317], ["O", 0.9977, 0.9661, 0.4557], ["Y", 0.7679, 0.2387, 0.5074], ["Y", 0.2913, 0.3744, 0.7509], ["Y", 0.3231, 0.2868, 0.9283], ["Y", 0.5396, 0.8007, 0.8412], ["O", 0.0038, 0.642, 0.6993], ["O", 0.6633, 0.6997, 0.7628], ["O", 0.9457, 0.7522, 0.9541], ["O", 0.924, 0.1797, 0.828], ["O", 0.5007, 0.2914, 0.9601], ["O", 0.559, 0.3405, 0.6335], ["Y", 0.8495, 0.6445, 0.6534], ["Y", 0.4771, 0.049, 0.5219], ["O", 0.7203, 0.9565, 0.9548], ["Y", 0.9744, 0.5524, 0.921], ["N", 0.1414, 0.1327, 0.4332], ["O", 0.917, 0.0243, 0.7599], ["O", 0.19, 0.1977, 0.8852], ["O", 0.6303, 0.1251, 0.4268], ["Y", 0.9861, 0.167, 0.8995], ["O", 0.8079, 0.0018, 0.6204], ["N", 0.3546, 0.4156, 0.8778], ["O", 0.1942, 0.4534, 0.6955], ["O", 0.3009, 0.3073, 0.4506], ["O", 0.6173, 0.6202, 0.9848], ["N", 0.6767, 0.5582, 0.6844], ["O", 0.9289, 0.2477, 0.96], ["O", 0.0939, 0.5579, 0.6078], ["Y", 0.4016, 0.221, 0.6441], ["O", 0.068, 0.0898, 0.6243], ["O", 0.1061, 0.612, 0.9837], ["O", 0.8264, 0.7704, 0.4487], ["N", 0.8372, 0.4729, 0.7879], ["O", 0.9737, 0.9721, 0.8895], ["O", 0.9983, 0.4825, 0.4561], ["O", 0.3278, 0.0296, 0.9553], ["Y", 0.8181, 0.3542, 0.8456], ["O", 0.7921, 0.023, 0.5332], ["Y", 0.1668, 0.382, 0.8457], ["Y", 0.8409, 0.2145, 0.7611], ["Y", 0.7198, 0.2939, 0.9433], ["Y", 0.1681, 0.6889, 0.8205], ["O", 0.5045, 0.8632, 0.5526], ["Y", 0.8958, 0.8731, 0.5017], ["Y", 0.6572, 0.4803, 0.7477], ["O", 0.8385, 0.6452, 0.8834], ["O", 0.4553, 0.9825, 0.4585], ["Y", 0.281, 0.4906, 0.5815], ["O", 0.5662, 0.2256, 0.5153], ["O", 0.8137, 0.8178, 0.6875], ["O", 0.3676, 0.6066, 0.629], ["Y", 0.7948, 0.6712, 0.8147], ["Y", 0.9494, 0.8279, 0.7363], ["N", 0.1879, 0.8392, 0.6242], ["Y", 0.6175, 0.7553, 0.7001], ["Y", 0.2016, 0.9607, 0.4786], ["O", 0.6118, 0.7481, 0.6246], ["N", 0.1712, 0.5046, 0.7892], ["Y", 0.9298, 0.4396, 0.5763], ["N", 0.7502, 0.8949, 0.8377]]}, "definitions": "The barrier for holes is the channel's valence edge less the insulator's, and that for electrons is the insulator's conduction edge less the channel's. By our own rule, the glass's valence edge passes over one filled level for every 20 anions, which in oxides usually puts it 0.2 to 0.7 eV under the highest, and with nitrogen can put it further. Its conduction edge passes over up to as many empty levels that are spread over fewer than ten atoms.", "run_times": ["r²SCAN and HSE06 on the channel's crystal in our DFT code (8 atoms): 26 s on 16 vCPUs (Intel Xeon).", "melt, quench and vibrations of the glass with PET-MAD, 6 runs (97 atoms): 2,168 to 2,797 s each on 4 vCPUs (AMD EPYC).", "r²SCAN relaxation of the glass in our DFT code, 6 runs (97 atoms): 116 to 589 s each on 16 vCPUs (AMD EPYC, Intel Xeon).", "levels of the glass in our DFT code, once with HSE06 and twice with dielectric-dependent PBE0, 6 runs (97 atoms): 223 to 347 s each on 16 vCPUs (AMD EPYC).", "melt and quench of the insulator on the channel with PET-MAD, 10 runs (216 atoms): 533 to 1,478 s each on 16 vCPUs (AMD EPYC, Intel Xeon).", "r²SCAN relaxation of the stack in our DFT code, 10 runs (216 atoms): 101 to 338 s each on 16 vCPUs (AMD EPYC, Intel Xeon)."]}